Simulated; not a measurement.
{"film": "amorphous Ga₂O₃", "guest": "Ag", "charge": "+1", "method": "Plane-wave PAW DFT in our DFT code, at Γ, in fixed periodic cells with one added atom of the guest. Many starts were proposed by a learned potential, and r²SCAN found every structure here, with a cutoff of 330 eV, coarse grids and a held total spin. Energies are single points at those structures, with a free spin and the program's search for lower electronic states, in r²SCAN, r²SCAN+rVV10 and PBEsol at 570 eV, and in HSE06 and DD-PBE0 at 510 eV. (The cutoffs are smooth, and the program's warnings quote their upper ends, 10% higher.) Another method may prefer another site, spin or path than r²SCAN's. DD-PBE0 is PBE0 with 1/ε∞ of exact exchange, here 0.29. A full shell with a wide gap was tested for a magnetic state only in r²SCAN. There is no spin–orbit coupling, and no thermal or zero-point term. A cell's highest filled and lowest empty Kohn–Sham levels are given where they lie at the guest, shifted for its images, which can put them outside the gap.", "cells": "The film is modelled by 6 periodic cells, with no surface, which were chosen from 8 for a low energy and a wide gap. First the learned potential PET-MAD-S 1.6 quenched them from the melt at a median rate of about 50 K/ps, with springs to keep hot anions from pairing. r²SCAN, in an earlier build of our DFT code, then aged each by keeping whichever of over 100 local disturbances lowered it, and r²SCAN+rVV10 relaxed it to zero stress. This record uses 2 of them.", "check_against_measurements": "This film and charge haven't been checked. In the method's main check, which it missed, singly charged ions' barriers in SiO₂ and As₂Se₃ were about a quarter too low. Six looser comparisons were from 56% too low to 31% too high, and four disputed or doubtful measurements were missed by factors of 2 to 9.", "known_errors": "Cells' barriers scatter by a median 21% of their mean. A missed chain leaves a barrier too high, and a missed site too low. Searched twice as hard from another seed, 11 barriers under 2.8 eV moved by a mean of 7% (37% at worst). Higher ones are usually too high: 11 moved by a mean of 12% (39% at worst), mostly downwards. The RPA, at r²SCAN's structures, differed from 113 full shells' barriers by a mean of 4%, and VASP's r²SCAN from 14 barriers by 1%. In cells four times as large, 9 barriers at charge +1 moved by a mean of 1.4%, and 3 other saddles weren't found again. Real films have rarer and deeper traps, and other defects, than a few small cells do.", "film_alone": {"atoms_in_a_cell": {"Ga": 42, "O": 63}, "density_g_per_cm3": 5.33, "r²SCAN_permittivity_at_Γ_as_a_median_of_three_cells": {"static": 11.27, "optical": 3.47}, "gap_at_Γ_eV": {"r²SCAN": 2.6, "r²SCAN+rVV10": 2.55, "PBEsol": 1.95, "HSE06": 3.78, "DD-PBE0": 4.93}}, "definitions": "A cell's barrier is the highest top on the lowest chain of hops found that takes the guest from its lowest site to a site at least 10 Å away, and counts from the lowest site. The search, in r²SCAN, pulled the guest from the low sites in many directions, ran elastic bands between some of them, converged the saddles that mattered, and relaxed to both sides of each. The other methods were run only at the first site and r²SCAN's one or two highest tops, so they can miss their own highest. It's that atom's own barrier, with no field and no other defect. The charge is the whole cell's, and the barrier has no correction for its images. The film's strain energy is that of its atoms as they stand, with the guest taken away, over the untouched film. Its lasting change compares the last site with the first, each emptied and relaxed. Two of the film's atoms count as bonded up to 0.33 Å over their covalent radii's sum, unless both are Si, Ge, B or P and they share two or more N, O or C neighbours. A bond is listed as broken or made only if their distance also changes by over 0.5 Å, and a metal's contacts with metals, Si or Ge aren't listed.", "this_charge's_mean_energy_over_the_stablest_at_mid-gap_eV": {"r²SCAN": 0.0, "HSE06": 0.0}, "mean_barrier_eV": {"r²SCAN": 2.95, "r²SCAN+rVV10": 2.94, "PBEsol": 2.66, "HSE06": 3.11, "DD-PBE0": 3.2}, "methods_spread_percent_of_r²SCAN's": 18, "methods_agree_on_the_cells'_order": true, "rates": {"about": "log₁₀ of the rate a second of such a move, from each method's mean barrier, with an assumed prefactor of 10¹³ a second, no field, and the film and the charge unchanged. An error of 0.2 eV is 1.5 powers of ten at 400 °C.", "100 °C": {"r²SCAN": -26.8, "r²SCAN+rVV10": -26.7, "PBEsol": -22.9, "HSE06": -29.0, "DD-PBE0": -30.2, "r²SCAN's_slowest_and_fastest_cells": [-31.7, -21.8]}, "400 °C": {"r²SCAN": -9.1, "r²SCAN+rVV10": -9.0, "PBEsol": -6.9, "HSE06": -10.3, "DD-PBE0": -11.0, "r²SCAN's_slowest_and_fastest_cells": [-11.8, -6.3]}}, "by_cell": {"cell 1": {"search": "8 paths that a learned potential proposed, 249 pulls and 9 bands met 69 sites and 32 converged saddles, in 8,555 force calls, of which the last 4,868 gained little or nothing.", "barrier_eV": {"r²SCAN": 3.31, "r²SCAN+rVV10": 3.3, "PBEsol": 3.0, "HSE06": 3.6, "DD-PBE0": 3.77, "RPA on r²SCAN's orbitals, at Γ only, with a screening cutoff of 400 eV": 3.68}, "r²SCAN": {"lowest_site": {"film's_bonds_changed": {"broken": {"Ga–O": 2}, "made": {"Ga–O": 2}}, "neighbours_Å": "O 2.17, O 2.38, O 2.39, O 2.50", "guest's_Bader_charge_e": 0.64, "cell's_moment_μB": 0, "highest_filled_level": {"over_the_film's_valence_edge_eV": 0.55, "share_on_the_guest": 0.46}, "film's_strain_energy_eV": 0.54, "atoms_within_3.6_Å_of_the_guest_xyz": "O 0.16 0.01 -2.17; O 0.20 -1.81 1.54; O -0.28 1.26 2.02; O 2.32 0.40 0.84; Ga 2.07 -1.14 1.90; O -0.66 -2.84 -0.84; Ga 1.66 1.68 1.95; Ga -1.46 -0.68 -2.78; O -3.07 0.85 0.46; Ga -2.10 1.48 1.99; O 0.70 2.77 -1.57; Ga 1.82 -0.57 -2.90; Ga -1.65 -2.18 2.15; Ga -0.14 1.84 -3.02; O -2.88 -1.97 0.67; O -2.09 -0.42 2.86; Ga -0.29 0.08 3.57"}, "highest_top": {"distance_from_the_lowest_site_Å": 4.5, "film's_bonds_changed_since_then": {"broken": {"Ga–O": 7}, "made": {"Ga–O": 4}}, "neighbours_Å": "O 2.21, O 2.28, O 2.43, Ga 2.56, O 2.60, O 2.63, Ga 2.69, Ga 2.70, Ga 2.73, Ga 2.73", "guest's_Bader_charge_e": 0.53, "cell's_moment_μB": 0, "highest_filled_level": {"over_the_film's_valence_edge_eV": 0.0, "share_on_the_guest": 0.33}, "film's_strain_energy_eV": 2.23, "atoms_within_3.6_Å_of_the_guest_xyz": "O 1.79 0.13 -1.29; O -1.31 -1.17 1.46; O -1.66 -0.99 -1.47; Ga 0.47 -0.12 -2.52; O 2.04 -0.69 1.45; O -1.51 2.05 0.64; Ga 2.44 1.05 0.38; Ga 0.48 -1.53 2.17; Ga -0.35 2.62 -0.68; Ga -2.37 0.50 1.27; O -0.48 1.49 -2.28; O 0.11 -2.76 -0.32; O 1.23 2.51 0.28; Ga -1.75 -2.28 -0.09"}, "hops": [{"top_eV": 0.72, "neighbours_at_the_top_Å": "O 2.05, O 2.33, O 2.51", "next_site_eV": 0.04, "neighbours_there_Å": "O 2.22, O 2.26", "guest_moves_Å": 5.0, "film's_largest_move_Å": 0.3, "lesser_sites_passed": 3}, {"top_eV": 0.22, "neighbours_at_the_top_Å": "O 2.24, O 2.27", "next_site_eV": 0.05, "neighbours_there_Å": "O 2.27, O 2.28, Ga 3.22", "guest_moves_Å": 0.1, "film's_largest_move_Å": 0.7}, {"top_eV": 3.31, "neighbours_at_the_top_Å": "O 2.14, O 2.15, Ga 2.51, O 2.52, Ga 2.52, O 2.60, O 2.67", "next_site_eV": 2.88, "neighbours_there_Å": "O 2.20, O 2.28, O 2.42, O 2.50, O 2.58, O 2.69, Ga 2.86", "guest_moves_Å": 3.3, "film's_largest_move_Å": 2.0, "lesser_sites_passed": 2}, {"top_eV": 3.31, "neighbours_at_the_top_Å": "O 2.21, O 2.28, O 2.43, Ga 2.56, O 2.60, O 2.63, Ga 2.69, Ga 2.70, Ga 2.73, Ga 2.73", "next_site_eV": 2.37, "neighbours_there_Å": "O 2.23, O 2.28, O 2.50, O 2.53, Ga 2.54, O 2.55, O 2.59, Ga 2.60, O 2.67, Ga 2.68", "guest_moves_Å": 2.6, "film's_largest_move_Å": 1.5, "lesser_sites_passed": 3}, {"top_eV": 2.91, "neighbours_at_the_top_Å": "O 2.11, O 2.22, O 2.32, O 2.35, Ga 2.48, Ga 2.55, Ga 2.58, O 2.61", "next_site_eV": 2.56, "neighbours_there_Å": "O 2.11, O 2.16, O 2.29, Ga 2.59, O 2.65", "guest_moves_Å": 3.0, "film's_largest_move_Å": 0.7}, {"top_eV": 3.15, "neighbours_at_the_top_Å": "O 2.17, O 2.28, O 2.44, O 2.48, Ga 2.56, Ga 2.57, O 2.66, Ga 2.71", "next_site_eV": 1.44, "neighbours_there_Å": "O 2.24, O 2.27, O 2.29, O 2.49, O 2.58", "guest_moves_Å": 4.8, "film's_largest_move_Å": 0.6, "lesser_sites_passed": 2}], "film's_bonds_changed_at_the_end": {"broken": {"Ga–O": 2}, "made": {"Ga–O": 2}}, "lasting_change_in_the_film_eV": -0.14}}, "cell 2": {"search": "10 paths that a learned potential proposed, 531 pulls and 22 bands met 124 sites and 49 converged saddles, in 15,859 force calls, of which the last 3,797 gained little or nothing. It had gone on from a lower site that was found after it first ended.", "barrier_eV": {"r²SCAN": 2.58, "r²SCAN+rVV10": 2.58, "PBEsol": 2.32, "HSE06": 2.62, "DD-PBE0": 2.63}, "r²SCAN": {"lowest_site": {"film's_bonds_changed": {"broken": {"Ga–O": 21}, "made": {"Ga–O": 23}}, "neighbours_Å": "O 2.16, O 2.16, O 2.46, O 2.65", "guest's_Bader_charge_e": 0.64, "cell's_moment_μB": 0, "highest_filled_level": {"over_the_film's_valence_edge_eV": 0.87, "share_on_the_guest": 0.51}, "film's_strain_energy_eV": 0.82, "atoms_within_3.6_Å_of_the_guest_xyz": "O -1.75 1.24 -0.23; O 1.49 -1.55 0.29; O 1.47 0.29 1.96; O 1.93 0.33 -1.79; O -2.11 -0.50 1.98; Ga -2.95 -0.03 0.32; O -2.38 -1.80 -0.05; Ga -1.14 2.78 -0.89; Ga 2.11 2.09 -1.07; O 0.38 2.52 -1.90; Ga 3.04 -0.82 -0.62; O 1.64 2.71 0.66; Ga -1.64 -2.30 1.62; O -0.02 -2.88 -1.81; Ga 2.35 -1.39 2.08; Ga 1.14 -3.27 -0.32; Ga -1.84 -2.68 -1.52"}, "highest_top": {"distance_from_the_lowest_site_Å": 7.0, "film's_bonds_changed_since_then": {"broken": {"Ga–O": 9}, "made": {"Ga–O": 9}}, "neighbours_Å": "O 2.09, O 2.15, O 2.24, Ga 2.43, O 2.65, Ga 2.67", "guest's_Bader_charge_e": 0.6, "cell's_moment_μB": 0, "highest_filled_level": {"over_the_film's_valence_edge_eV": -0.14, "share_on_the_guest": 0.38}, "film's_strain_energy_eV": 1.65, "atoms_within_3.6_Å_of_the_guest_xyz": "O -1.07 1.63 -0.76; O 0.65 -2.04 0.20; O 2.07 0.55 0.64; Ga -2.27 0.08 -0.86; O -2.03 -1.70 -0.20; Ga 1.54 2.17 -0.22; Ga 2.29 -1.33 1.05; Ga -0.91 -2.62 1.11; O -2.91 0.29 1.02; O -0.93 -1.44 2.59; Ga -0.50 2.13 -2.42; O 0.43 2.15 2.57; O 1.30 2.44 -2.05; Ga -2.27 -0.23 2.69; O -2.22 -0.60 -2.74"}, "hops": [{"top_eV": 0.99, "neighbours_at_the_top_Å": "O 2.22, O 2.27, O 2.61, O 2.65, O 2.67", "next_site_eV": 0.24, "neighbours_there_Å": "O 2.25, O 2.28, O 2.60, Ga 2.92", "guest_moves_Å": 5.4, "film's_largest_move_Å": 1.8, "lesser_sites_passed": 1}, {"top_eV": 0.59, "neighbours_at_the_top_Å": "O 2.35, O 2.38, O 2.49, Ga 3.02", "next_site_eV": 0.31, "neighbours_there_Å": "O 2.34, O 2.37, O 2.66, O 2.70", "guest_moves_Å": 0.3, "film's_largest_move_Å": 1.1, "lesser_sites_passed": 1}, {"top_eV": 2.58, "neighbours_at_the_top_Å": "O 2.09, O 2.15, O 2.24, Ga 2.43, O 2.65, Ga 2.67", "next_site_eV": 0.41, "neighbours_there_Å": "O 2.20, O 2.24, O 2.55, Ga 3.04", "guest_moves_Å": 4.6, "film's_largest_move_Å": 1.2}, {"top_eV": 1.2, "neighbours_at_the_top_Å": "O 2.18, O 2.32, O 2.48, O 2.53, O 2.65, Ga 2.73, Ga 2.78", "next_site_eV": 1.04, "neighbours_there_Å": "O 2.20, O 2.30, O 2.49, O 2.54, O 2.58, O 2.60, Ga 2.69", "guest_moves_Å": 2.2, "film's_largest_move_Å": 1.1}, {"top_eV": 2.31, "neighbours_at_the_top_Å": "O 2.19, O 2.21, O 2.37, O 2.45, O 2.66", "next_site_eV": 2.27, "neighbours_there_Å": "O 2.18, O 2.23, O 2.24, O 2.53, Ga 2.66, O 2.68", "guest_moves_Å": 2.8, "film's_largest_move_Å": 0.5}], "film's_bonds_changed_at_the_end": {"broken": {"Ga–O": 11}, "made": {"Ga–O": 11}}, "lasting_change_in_the_film_eV": -0.36}}}, "run_times": ["further relaxations at one charge, in r²SCAN at the searches' cutoff, in our DFT code, 2 runs (106 atoms): 49 to 50 s each on one H100.", "a stretch of the search for hops, in r²SCAN at the searches' cutoff, in our DFT code, 6 runs (106 atoms): 281 to 494 s each on one H100.", "searches for saddles and their ends with a learned potential, and not DFT, 6 runs (106 atoms): 354 to 478 s each on one shared H100.", "saddles from proposed paths, in r²SCAN at the searches' cutoff, in our DFT code, 3 runs (106 atoms): 46 to 97 s each on one H100.", "bands that could complete a lower chain, in r²SCAN at the searches' cutoff, in our DFT code, 2 runs (106 atoms): 20 to 35 s each on one H100.", "single points in r²SCAN, with the search for lower states, in our DFT code, 9 runs (105 to 106 atoms): 57 to 504 s each on 8 vCPUs (AMD EPYC 9755).", "single points in r²SCAN, then r²SCAN+rVV10, then PBEsol, with the search for lower states, in our DFT code, 5 runs (106 atoms): 111 to 186 s each on 8 vCPUs (AMD EPYC 9755).", "single points in HSE06, then DD-PBE0, with the search for lower states, in our DFT code, 5 runs (106 atoms): 14 to 28 s each on one H100.", "relaxations of the film with the guest taken out, in r²SCAN at the searches' cutoff, in our DFT code, 3 runs (105 atoms): 127 to 338 s each on 4 vCPUs (AMD EPYC 9755).", "single point with r²SCAN, then the RPA, in our DFT code, 3 runs (106 atoms): 33 to 36 s each on one H100."]}